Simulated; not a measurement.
{"formula": "LaIClF", "space_group": "R3m", "property": "refractive index and optical absorption", "method": {"name": "r²SCAN with spin–orbit coupling, by independent particles, with the shift that would give HSE06's gap without the coupling, and without excitons, local fields or phonons", "program": "dft", "known_error": "In our tests it missed 15 measured gaps of compounds of Tl, Pb or Bi by 0.4 eV on average, mostly too low, and eight refractive indices were 4% too high."}, "notes": ["Each transition is smeared by 0.1 eV, which limits how well an onset is placed.", "Local fields would lower the index and the absorption most for light polarised perpendicular to its layers. In our tests on four layered semiconductors, that index less the one within the layers was 0.2 to 0.6 too high, so a large birefringence may be half the real one, and a small one many times too small or of the wrong sign. r²SCAN misplaces the f levels of La, so the transitions from or to them are unreliable.", "The onsets rest on HSE06's gap, which is too narrow in such halides, and leave out excitons, which lower a real edge and so take back part of that error. In our tests on five, that gap lay from 1.5 eV under the measured edge of absorption to 0.3 above it.", "The remaining notes are on the crystal's structure and ground state.", "The gap of a halide in r²SCAN+rVV10 is typically 25 to 35% too narrow, by our tests.", "With spin–orbit coupling a gap in r²SCAN+rVV10 is usually too narrow, so it needn't be nearer the real one than the gap without."], "structure": {"cell": {"a": 4.226, "c": 21.346}, "sites": [["La", "3a", 0, 0, 0], ["I", "3a", 0, 0, 0.4396], ["Cl", "3a", 0, 0, 0.2533], ["F", "3a", 0, 0, 0.6661]], "relaxed_in": "r²SCAN+rVV10", "starting_structure": "a calculated one from the Alexandria database"}, "values": {"refractive_index_at_long_wavelengths": 1.95, "electronic_permittivity": 3.79, "refractive_index_at_589_nm": 2.0, "birefringence_at_long_wavelengths": 0.001, "birefringence_at_589_nm": 0.0, "abbe_number": 24, "onset_of_direct_absorption_at_1_per_μm_eV": 3.83, "onset_above_band_gap_eV": 0.05, "onset_of_direct_absorption_at_10_per_μm_eV": 4.43, "direct_absorption_at_589_nm_per_μm": 0, "efficiency_of_an_ideal_solar_cell_0.5_μm_thick_by_direct_absorption_percent": 0.2}, "ground_state": {"method": "r²SCAN+rVV10", "program": "dft", "energy_above_hull_meV_per_atom": 23, "magnetic_order": "none"}, "notes_on_the_results": {"notes": ["Every transition is moved up by 0.80 eV, which without the coupling would make the least direct gap 4.16 eV, as in HSE06. The coupling narrows r²SCAN's least direct gap by 0.33 eV, to 3.02 eV, which the shift makes 3.82 eV. It narrows r²SCAN's band gap by 0.34 eV, and the same change turns the 4.12 eV in HSE06 into 3.78 eV.", "Some polarisation reaches 1 per μm at 3.82 eV, and at 4.04 eV all of them do, a spread of 0.22 eV. By axis, it is first reached at 3.82 eV across c and 4.04 eV along c.", "Up to 11 eV, the mean ε₂, smoothed by 0.1 eV, has peaks of 5.9 at 7.2 eV, 4.5 at 9.8 eV and 3.8 at 10.6 eV.", "Without the coupling, by the same functional and shift, absorption would reach 1 per μm at 4.16 eV, which is 0.04 eV above its band gap of 4.12 eV; the spread between polarisations would be 0.17 eV; the index at 589 nm would be 2.00; the Abbe number would be 24.8; a film's efficiency would be 0.0%."]}, "run_times": {"this_property": ["r²SCAN single point, 2 runs (4 atoms): 6 s (108 k-points) and 11 s (392 k-points) on 4 vCPUs (Intel Xeon).", "r²SCAN single point with band energies, 2 runs (4 atoms, 108 k-points): 8 s (bands at 13 k-points) and 15 s (bands at 68 k-points) on 4 vCPUs (Intel Xeon).", "HSE06 single point with band energies (4 atoms, 49 k-points, bands at 3 k-points): 12 s on 16 vCPUs (Intel Xeon).", "r²SCAN+SOC single point with band energies (4 atoms, 108 k-points, with a search for the band edges over many further k-points): 9 s on 16 vCPUs (Intel Xeon).", "r²SCAN+SOC single point with independent-particle optics (4 atoms, 196 k-points, 24,500-point k-mesh for the optics, 108 bands): 9.2 min on 16 vCPUs (Intel Xeon).", "r²SCAN single point with independent-particle optics (4 atoms, 196 k-points, 24,500-point k-mesh for the optics, 54 bands): 77 s on 16 vCPUs (Intel Xeon).", "r²SCAN single point with independent-particle optics (4 atoms, 196 k-points, 54 bands, k·p interpolation between the k-points): 36 s on 4 vCPUs (Intel Xeon).", "Together these used 3.0 vCPU-hours."]}}